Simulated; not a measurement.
{"formula": "Bi2S3", "space_group": "C2/m", "property": "electric field gradients and quadrupole couplings", "method": {"name": "r²SCAN+rVV10", "program": "dft", "known_error": "In our tests on 74 crystals, 83 quadrupole couplings of various elements lay typically 10% from the measured ones, and within 25% four times in five, though small ones can be far off."}, "notes": ["The gradients are for atoms at rest. Vzz is the tensor's principal value of largest size. A coupling is the size of eQVzz/h, for the isotope's tabulated quadrupole moment Q (Stone, IAEA, INDC(NDS)-0833, 2021, and for Bi arXiv:2503.19488). A site's number counts its element's sites in the structure's order. The gradients are calculated with harder PAW data than usual, which can change the gradients at elements other than Bi by about a tenth.", "Spin–orbit coupling is left out, which can move the gradients at and beside Bi. In our tests it moved some heavy elements' by next to nothing, and Bi's in Bi₂Se₃ by over half.", "The remaining notes are on the crystal's structure and ground state.", "Without spin–orbit coupling, the gap in r²SCAN+rVV10 of a compound of Pb, Bi or Po can be far wider than the real one, as it is in PbTe and Bi₂Te₃.", "With spin–orbit coupling a gap in r²SCAN+rVV10 is usually too narrow, so it needn't be nearer the real one than the gap without."], "caution": "The crystal's structure or ground state is in some doubt; see the notes after the results.", "values": {"sites": {"Bi1": {"Vzz_1e21_V_per_m2": -25.1, "asymmetry": 0.11, "Vzz_axis": "at 23° to its shortest bond (to S)", "isotope": "209Bi", "quadrupole_coupling_size_MHz": 257, "highest_NQR_line_MHz": 42.7}, "Bi2": {"Vzz_1e21_V_per_m2": 11.3, "asymmetry": 0.17, "Vzz_axis": "at 67° to its shortest bond (to S)", "isotope": "209Bi", "quadrupole_coupling_size_MHz": 116, "highest_NQR_line_MHz": 19.2}, "S1": {"Vzz_1e21_V_per_m2": 1.98, "asymmetry": 0.73, "isotope": "33S", "quadrupole_coupling_size_MHz": 3.32, "highest_NQR_line_MHz": 1.8}, "S2": {"Vzz_1e21_V_per_m2": 6.12, "asymmetry": 0.51, "isotope": "33S", "quadrupole_coupling_size_MHz": 10.3, "highest_NQR_line_MHz": 5.36}, "S3": {"Vzz_1e21_V_per_m2": -4.56, "asymmetry": 0.79, "isotope": "33S", "quadrupole_coupling_size_MHz": 7.65, "highest_NQR_line_MHz": 4.2}}}, "structure": {"cell": {"a": 14.518, "b": 3.976, "c": 9.397, "beta": 95.62}, "sites": [["Bi", "4i", 0.1207, 0, 0.4892], ["Bi", "4i", 0.3171, 0, 0.8707], ["S", "4i", 0.135, 0, 0.9416], ["S", "4i", 0.2623, 0, 0.3412], ["S", "4i", 0.4606, 0, 0.6766]], "relaxed_in": "r²SCAN+rVV10", "starting_structure": "a guess, made by putting other elements into a known structure and scaling its cell"}, "ground_state": {"method": "r²SCAN+rVV10", "program": "dft", "energy_above_hull_meV_per_atom": 60, "magnetic_order": "none"}, "notes_on_the_results": {"notes": ["By Löwdin's projections, Bi1's p orbital along the axis of Vzz holds 0.79 electrons, and the two across it 0.73 each on average; Bi2's p orbital along the axis of Vzz holds 0.69 electrons, and the two across it 0.74 each on average. These counts move charge from anions to cations, so they compare only between sites with like neighbours, and to about 0.03 electron. In our tests an imbalance of under 0.2 electron followed the gradient poorly.", "The remaining notes are on the crystal's structure and ground state.", "The crystal's relaxation moved far from the starting structure.", "The crystal lies 60 meV per atom above another structure of this formula, a measured one (COD 9003474) in space group Pnma."]}, "run_times": {"this_property": ["r²SCAN+rVV10 single point with electric field gradients (10 atoms, 144 k-points, 800 eV cutoff): 18 s on 16 vCPUs (AMD EPYC).", "r²SCAN+rVV10 single point (10 atoms, 144 k-points): 10 s on 16 vCPUs (AMD EPYC).", "Together these used 7.5 vCPU-minutes."]}}